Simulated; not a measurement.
{"formula": "BaSr2MoN4", "space_group": "Pmn2_1", "property": "relaxed structure and formation energy", "method": {"name": "r²SCAN", "program": "dft", "known_error": "On compounds other than oxides and halides in our tests, it missed measured formation enthalpies by 0.06 eV per atom and volumes by 1.6% on average. Its competing phases and elements may have used any of our builds. Put on one zero, their energies agreed within 0.13 meV per atom in nine of ten, but about one magnetic run in fifty ended in another state."}, "notes": ["A learned potential took the relaxation's first steps, and DFT finished it. No distortion of lower symmetry was looked for, except any that an order of spins or orbitals brings, so the crystal may be unstable against one.", "The hull is built from a list of measured and predicted phases of these elements, in the same method. Most of those were relaxed by a learned potential and then loosely by DFT, which in a few left the potential's cell as it was.", "In our tests the cohesive energies of 22 transition metals missed by 0.4 eV per atom on average, and a compound carries its elements' errors in proportion.", "A label such as N1 counts that element's sites, in the structure's order.", "The formation energy is relative to bcc Ba, fcc Sr (ferromagnetic in r²SCAN, unlike the real metal; the moments lower that metal by about 8 meV per Sr atom), bcc Mo and N₂ molecules.", "Our list of phases has no other structure of this formula, so none was compared.", "The gap in r²SCAN is typically 20 to 30% too narrow, by our tests."], "structure": {"cell": {"a": 8.164, "b": 6.76, "c": 5.87}, "sites": [["Ba", "2a", 0, 0.1466, 0], ["Sr", "4b", 0.2439, 0.3244, 0.4931], ["Mo", "2a", 0, 0.8122, 0.4666], ["N", "2a", 0, 0.0862, 0.5237], ["N", "2a", 0, 0.7944, 0.1519], ["N", "4b", 0.1937, 0.6887, 0.5668]], "relaxed_in": "r²SCAN", "before_relaxation": {"source": "a calculated one from the Alexandria database", "space_group": "Pmn2_1", "cell": {"a": 8.143, "b": 6.82, "c": 5.98}, "sites": [["Ba", "2a", 0, 0.1418, 0], ["Sr", "4b", 0.2437, 0.327, 0.4913], ["Mo", "2a", 0, 0.8121, 0.4691], ["N", "2a", 0, 0.087, 0.5246], ["N", "2a", 0, 0.7894, 0.1567], ["N", "4b", 0.1951, 0.6886, 0.5727]]}}, "values": {"formation_energy_eV_per_atom": -1.046, "energy_above_hull_meV_per_atom": 80, "cohesive_energy_eV_per_atom": 4.85, "band_gap_eV": 2.53, "gap_is_direct": false, "least_direct_gap_eV": 2.58, "density_g_per_cm3": 4.76, "volume_Å3_per_atom": 20.25, "magnetic_order": "none", "dimensions_of_bonding": 3, "is_polar": true, "nearest_neighbours_Å": {"Mo–N": 1.85, "Sr–N": 2.43, "Ba–N": 2.54}, "neighbours": {"Ba": "5 N at 2.54 to 3.10 Å [distorted BaN₅ trigonal bipyramid]", "Sr": "4 N at 2.43 to 2.57 Å [SrN₄, with angles of 101 to 118°; 1 more N at 3.41 Å]", "Mo": "4 N (1 at 1.85 and 3 at 1.88 Å) [MoN₄ tetrahedron, angles 104 to 114°]", "N1": "1 Mo at 1.88 Å, 2 Sr at 2.57 Å and 2 Ba at 2.83 and 3.10 Å", "N2": "1 Mo at 1.85 Å, 2 Sr at 2.43 Å and 1 Ba at 2.54 Å", "N3": "1 Mo at 1.88 Å, 2 Sr at 2.53 and 2.56 Å and 1 Ba at 2.77 Å"}, "shortest_distances_of_other_pairs_Å": {"Ba–Mo": 3.55, "Sr–Mo": 3.6, "Ba–Sr": 3.71, "Sr–Sr": 3.78}, "lowest_mixture_of_other_formulas": [{"formula": "Ba3Sr3Mo2N8", "space_group": "P2_12_12_1", "share_of_atoms": 0.667, "formation_energy_eV_per_atom": -1.128, "structure_is_by_analogy": true}, {"formula": "Sr3MoN4", "space_group": "C2/c", "share_of_atoms": 0.333, "formation_energy_eV_per_atom": -1.124, "structure_is_from": "the Materials Project"}], "energy_above_that_mixture_meV_per_atom": 80}, "notes_on_the_results": {"notes": ["Through its 5 N, Ba shares edges with 2 Sr and 1 Mo, and corners with 2 Ba (Ba–N–Ba 164°), 6 Sr and 3 Mo. Through its 4 N, Sr shares an edge with 1 Ba, and corners with 3 Ba, 4 Sr (Sr–N–Sr 96 to 119°) and 4 Mo. Through its 4 N, Mo shares an edge with 1 Ba, and corners with 3 Ba and 8 Sr.", "No moments survive from a start with parallel spins.", "The band gap is indirect, from the zone-boundary point k = (0, 0.5, 0) to a point near k = (0, 0.13, 0). The least direct gap lies at a point near k = (0, 0.13, 0). Here k is in the reciprocal axes of the conventional cell."]}, "run_times": {"relaxation_and_ground_state": ["The learned potential PET-MAD, first guess at the structure, which DFT may not use (16 atoms): 11 s on 4 vCPUs (Intel Xeon).", "r²SCAN single point, 2 runs (16 atoms): 23 s (36 k-points, spin-polarised) and 24 s (120 k-points) on 4 vCPUs (AMD EPYC).", "r²SCAN relaxation (16 atoms, 36 k-points, 6 steps): 27 s on 4 vCPUs (AMD EPYC).", "r²SCAN single point with band energies (16 atoms, 36 k-points, bands at 57 k-points): 14 s on 16 vCPUs (AMD EPYC).", "r²SCAN single point with band energies (16 atoms, 36 k-points, bands at 24 k-points): 25 s on 4 vCPUs (AMD EPYC).", "Together these used 11 vCPU-minutes."]}}